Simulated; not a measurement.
{"formula": "Cs2Sc2TiS6", "space_group": "C2/m", "property": "electric field gradients and quadrupole couplings", "method": {"name": "r²SCAN+rVV10", "program": "dft", "known_error": "In our tests on 74 crystals, 83 quadrupole couplings of various elements lay typically 10% from the measured ones, and within 25% four times in five, though small ones can be far off."}, "notes": ["The gradients are for atoms at rest. Vzz is the tensor's principal value of largest size. A coupling is the size of eQVzz/h, for the isotope's tabulated quadrupole moment Q (Stone, IAEA, INDC(NDS)-0833, 2021). A site's number counts its element's sites in the structure's order.", "The remaining notes are on the crystal's structure and ground state.", "The gap in r²SCAN+rVV10 is typically 20 to 30% too narrow, by our tests."], "values": {"sites": {"Cs": {"Vzz_1e21_V_per_m2": -16.4, "asymmetry": 0.04, "isotope": "133Cs", "quadrupole_coupling_size_MHz": 1.36, "highest_NQR_line_MHz": 0.292}, "Sc": {"Vzz_1e21_V_per_m2": 0.22, "asymmetry": 0.53, "Vzz_axis": "at 50° to its shortest bond (to S)", "isotope": "45Sc", "quadrupole_coupling_size_MHz": 1.19, "highest_NQR_line_MHz": 0.248}, "Ti": {"Vzz_1e21_V_per_m2": -0.32, "asymmetry": 0.43, "isotope": "49Ti", "quadrupole_coupling_size_MHz": 1.9, "highest_NQR_line_MHz": 0.399}, "S1": {"Vzz_1e21_V_per_m2": 2.24, "asymmetry": 0.3, "isotope": "33S", "quadrupole_coupling_size_MHz": 3.76, "highest_NQR_line_MHz": 1.91}, "S2": {"Vzz_1e21_V_per_m2": 1.94, "asymmetry": 0.25, "isotope": "33S", "quadrupole_coupling_size_MHz": 3.26, "highest_NQR_line_MHz": 1.65}}}, "structure": {"cell": {"a": 6.401, "b": 11.062, "c": 8.405, "beta": 105.38}, "sites": [["Cs", "4g", 0, 0.1683, 0], ["Sc", "4h", 0, 0.3328, 0.5], ["Ti", "2c", 0, 0, 0.5], ["S", "4i", 0.261, 0, 0.3301], ["S", "8j", 0.2201, 0.1584, 0.6715]], "relaxed_in": "r²SCAN+rVV10", "starting_structure": "a calculated one from the Alexandria database"}, "ground_state": {"method": "r²SCAN+rVV10", "program": "dft", "energy_above_hull_meV_per_atom": 29, "magnetic_order": "none"}, "run_times": {"this_property": ["r²SCAN+rVV10 single point with electric field gradients (11 atoms, 144 k-points): 8 s on 16 vCPUs (Intel Xeon)."]}}